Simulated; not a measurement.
{"formula": "Ba4Zr3O10", "space_group": "I4/mmm", "property": "shifts of the vibrations at Γ with pressure", "method": {"name": "harmonic modes at Γ, from force constants by perturbation theory in r²SCAN, in cells with 2% less and more volume, with the shape and atoms relaxed", "program": "The DFT code, with our own scripts for the modes and their slopes", "known_error": "In our tests on 14 insulators without moments, half of 62 measured slopes, all under 10 cm⁻¹ per GPa, were met within 0.4, and nine in ten within 1.1."}, "notes": ["A Grüneisen parameter is −d ln ν/d ln V, and a slope is that times the frequency over the bulk modulus, both at zero pressure and 0 K.", "In our tests, two codes' Grüneisen parameters differed by up to 0.15 for lines above 170 cm⁻¹, and mostly by up to 0.4 for those from 90 to 150, and none under 90 was compared. For a line near 90 cm⁻¹ that pressure softens fast, they were −5.9 and −4.4.", "Polar modes are taken at their transverse frequencies.", "The remaining notes are on the crystal's structure and ground state.", "The gap in r²SCAN is typically 20 to 30% too narrow, by our tests."], "structure": {"cell": {"a": 4.204, "c": 30.258}, "sites": [["Ba", "4e", 0, 0, 0.2963], ["Ba", "4e", 0, 0, 0.4311], ["Zr", "2a", 0, 0, 0], ["Zr", "4e", 0, 0, 0.1399], ["O", "4c", 0, 0.5, 0], ["O", "4e", 0, 0, 0.0695], ["O", "4e", 0, 0, 0.2089], ["O", "8g", 0, 0.5, 0.139]], "relaxed_in": "r²SCAN", "starting_structure": "a calculated one from the Alexandria database"}, "values": {"highest_mode_slope_cm-1_per_GPa": 7.4, "highest_mode_gruneisen_parameter": 1.46, "least_gruneisen_parameter_of_modes_from_50_cm-1": -0.56, "modes": [{"frequency_cm-1": 56, "symmetry": "Eg", "allowed_in": "Raman", "gruneisen_parameter": 0.9, "slope_cm-1_per_GPa": 0.4, "kinetic_energy_and_motion": "Ba 69%, Zr 23%"}, {"frequency_cm-1": 64, "symmetry": "Eu", "allowed_in": "infrared", "gruneisen_parameter": 2.5, "slope_cm-1_per_GPa": 1.1, "kinetic_energy_and_motion": "Ba 85%"}, {"frequency_cm-1": 81, "symmetry": "Eg", "allowed_in": "Raman", "gruneisen_parameter": 3.1, "slope_cm-1_per_GPa": 1.9, "kinetic_energy_and_motion": "Ba 99%"}, {"frequency_cm-1": 106, "symmetry": "Eu", "allowed_in": "infrared", "gruneisen_parameter": 4.0, "slope_cm-1_per_GPa": 3.0, "kinetic_energy_and_motion": "O 47%, Ba 39%"}, {"frequency_cm-1": 110, "symmetry": "A1g", "allowed_in": "Raman", "gruneisen_parameter": 2.6, "slope_cm-1_per_GPa": 2.1, "kinetic_energy_and_motion": "Ba 84%"}, {"frequency_cm-1": 115, "symmetry": "Eg", "allowed_in": "Raman", "gruneisen_parameter": 3.4, "slope_cm-1_per_GPa": 2.9, "kinetic_energy_and_motion": "O 47%, Zr 27%, Ba 26%"}, {"frequency_cm-1": 116, "symmetry": "A2u", "allowed_in": "infrared", "gruneisen_parameter": 1.8, "slope_cm-1_per_GPa": 1.5, "kinetic_energy_and_motion": "Ba 90%"}, {"frequency_cm-1": 124, "symmetry": "Eu", "allowed_in": "infrared", "gruneisen_parameter": 1.7, "slope_cm-1_per_GPa": 1.5, "kinetic_energy_and_motion": "Zr 54%, O 34%"}, {"frequency_cm-1": 129, "symmetry": "A2u", "allowed_in": "infrared", "gruneisen_parameter": 3.4, "slope_cm-1_per_GPa": 3.1, "kinetic_energy_and_motion": "Ba 43%, O 33%, Zr 24%"}, {"frequency_cm-1": 143, "symmetry": "A1g", "allowed_in": "Raman", "gruneisen_parameter": 2.3, "slope_cm-1_per_GPa": 2.4, "kinetic_energy_and_motion": "Ba 99%"}, {"frequency_cm-1": 169, "symmetry": "A1g", "allowed_in": "Raman", "gruneisen_parameter": 2.0, "slope_cm-1_per_GPa": 2.5, "kinetic_energy_and_motion": "Zr 65%, O 20%, Ba 15%"}, {"frequency_cm-1": 178, "symmetry": "Eu", "allowed_in": "infrared", "gruneisen_parameter": 0.37, "slope_cm-1_per_GPa": 0.5, "kinetic_energy_and_motion": "O 74%, Zr 22%"}, {"frequency_cm-1": 197, "symmetry": "Eg", "allowed_in": "Raman", "gruneisen_parameter": 0.57, "slope_cm-1_per_GPa": 0.8, "kinetic_energy_and_motion": "O 66%, Zr 28%"}, {"frequency_cm-1": 203, "symmetry": "Eu", "allowed_in": "infrared", "gruneisen_parameter": 0.88, "slope_cm-1_per_GPa": 1.3, "kinetic_energy_and_motion": "O 61%, Zr 37%"}, {"frequency_cm-1": 206, "symmetry": "A2u", "allowed_in": "infrared", "gruneisen_parameter": 2.12, "slope_cm-1_per_GPa": 3.2, "kinetic_energy_and_motion": "Zr 62%, O 31%"}, {"frequency_cm-1": 214, "symmetry": "Eg", "allowed_in": "Raman", "gruneisen_parameter": 0.74, "slope_cm-1_per_GPa": 1.1, "kinetic_energy_and_motion": "O 80%, Zr 19%"}, {"frequency_cm-1": 214, "symmetry": "Eu", "allowed_in": "infrared", "gruneisen_parameter": 0.99, "slope_cm-1_per_GPa": 1.5, "kinetic_energy_and_motion": "O 73%, Zr 27%"}, {"frequency_cm-1": 217, "symmetry": "B2u", "allowed_in": "neither Raman nor infrared", "gruneisen_parameter": -0.56, "slope_cm-1_per_GPa": -0.9, "kinetic_energy_and_motion": "O 100%"}, {"frequency_cm-1": 222, "symmetry": "Eu", "allowed_in": "infrared", "gruneisen_parameter": 0.33, "slope_cm-1_per_GPa": 0.5, "kinetic_energy_and_motion": "O 95%"}, {"frequency_cm-1": 238, "symmetry": "B1g", "allowed_in": "Raman", "gruneisen_parameter": -0.13, "slope_cm-1_per_GPa": -0.2, "kinetic_energy_and_motion": "O 100%"}, {"frequency_cm-1": 245, "symmetry": "B2u", "allowed_in": "neither Raman nor infrared", "gruneisen_parameter": -0.1, "slope_cm-1_per_GPa": -0.2, "kinetic_energy_and_motion": "O 100%"}, {"frequency_cm-1": 254, "symmetry": "Eg", "allowed_in": "Raman", "gruneisen_parameter": 0.22, "slope_cm-1_per_GPa": 0.4, "kinetic_energy_and_motion": "O 99%"}, {"frequency_cm-1": 265, "symmetry": "A2u", "allowed_in": "infrared", "gruneisen_parameter": 0.34, "slope_cm-1_per_GPa": 0.7, "kinetic_energy_and_motion": "O 51%, Zr 47%"}, {"frequency_cm-1": 399, "symmetry": "A1g", "allowed_in": "Raman", "gruneisen_parameter": 0.35, "slope_cm-1_per_GPa": 1.0, "kinetic_energy_and_motion": "O 88%"}, {"frequency_cm-1": 426, "symmetry": "A2u", "allowed_in": "infrared", "gruneisen_parameter": 0.19, "slope_cm-1_per_GPa": 0.6, "kinetic_energy_and_motion": "O 72%, Zr 28%"}, {"frequency_cm-1": 458, "symmetry": "A2u", "allowed_in": "infrared", "gruneisen_parameter": 1.92, "slope_cm-1_per_GPa": 6.4, "kinetic_energy_and_motion": "O 98%; stretches Zr–O"}, {"frequency_cm-1": 489, "symmetry": "Eu", "allowed_in": "infrared", "gruneisen_parameter": 2.44, "slope_cm-1_per_GPa": 8.7, "kinetic_energy_and_motion": "O 98%; stretches Zr–O"}, {"frequency_cm-1": 497, "symmetry": "Eg", "allowed_in": "Raman", "gruneisen_parameter": 2.28, "slope_cm-1_per_GPa": 8.2, "kinetic_energy_and_motion": "O 98%; stretches Zr–O"}, {"frequency_cm-1": 500, "symmetry": "Eu", "allowed_in": "infrared", "gruneisen_parameter": 2.24, "slope_cm-1_per_GPa": 8.1, "kinetic_energy_and_motion": "O 99%; stretches Zr–O"}, {"frequency_cm-1": 557, "symmetry": "A1g", "allowed_in": "Raman", "gruneisen_parameter": 1.0, "slope_cm-1_per_GPa": 4.0, "kinetic_energy_and_motion": "O 87%; stretches Zr–O"}, {"frequency_cm-1": 655, "symmetry": "A2u", "allowed_in": "infrared", "gruneisen_parameter": 1.46, "slope_cm-1_per_GPa": 6.9, "kinetic_energy_and_motion": "O 94%; stretches Zr–O"}, {"frequency_cm-1": 697, "symmetry": "A1g", "allowed_in": "Raman", "gruneisen_parameter": 1.46, "slope_cm-1_per_GPa": 7.4, "kinetic_energy_and_motion": "O 97%; stretches Zr–O"}], "bulk_modulus_GPa": 138, "percent_change_of_axes_for_1_percent_of_volume": {"a": 0.31, "c": 0.37}}, "ground_state": {"method": "r²SCAN", "program": "dft", "energy_above_hull_meV_per_atom": 0, "magnetic_order": "none"}, "notes_on_the_results": {"notes": ["A separate calculation of its harmonic spectrum, by frozen waves, found no imaginary mode at its own wavevectors."]}, "run_times": {"this_property": ["r²SCAN relaxation in a fixed cell, 5 runs (17 atoms, 243 k-points): from 10 s (4 steps) to 17 s (5 steps) on 16 vCPUs (AMD EPYC), summing to 64 s.", "r²SCAN DFPT Γ-point phonons with their ground state, 3 runs (17 atoms, 49 k-points): 23 to 33 s each on 16 vCPUs (AMD EPYC), summing to 88 s.", "Together these used 41 vCPU-minutes."]}}